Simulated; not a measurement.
{"formula": "AgAu3S2", "space_group": "R-3m", "property": "phonon spectrum", "method": {"name": "harmonic phonons by finite displacements in r²SCAN+rVV10", "program": "Our DFT code for the forces and phonopy 4.13 for the interpolation, with our own scripts for the force constants and sums", "known_error": "In our tests of r²SCAN, 11 of 136 crystals with a measured structure had an imaginary mode, and in 7 crystals whose lowest mode was at 20i to 73i cm⁻¹, VASP's lay within 9 cm⁻¹ of it."}, "notes": ["The force constants are from frozen waves at 4 distinct wavevectors, on a superlattice that is at least 10 Å across.", "The LO–TO splitting is from Born charges and ε∞ found by perturbation theory in our DFT code with r²SCAN.", "The optical frequencies at Γ are without the shift of the longitudinal modes.", "The zone's boundary is listed only where a wave doubles the cell.", "The dispersion's lines are in the reciprocal axes of the conventional cell, and run from Γ up to the wave that doubles the primitive cell. A point with * is interpolated, which is least sure for the lowest branches, and can make a real mode imaginary. At ζ = 0 the longitudinal modes have their shift for that direction.", "A negative frequency is an imaginary one.", "Wavevectors q are in the reciprocal axes of the conventional cell.", "The values leave out spin–orbit coupling.", "The remaining notes are on the crystal's structure and ground state.", "r²SCAN+rVV10 puts Cu's and Ag's filled d levels too high, so such a compound's gap is typically 0.6 to 1.1 eV too narrow, and can close.", "With spin–orbit coupling a gap in r²SCAN+rVV10 is usually too narrow, so it needn't be nearer the real one than the gap without."], "caution": "Some of these results are doubtful; see the notes after them.", "structure": {"cell": {"a": 6.432, "c": 11.387}, "sites": [["Ag", "3a", 0, 0, 0], ["Au", "9e", 0.5, 0, 0], ["S", "6c", 0, 0, 0.2143]], "relaxed_in": "r²SCAN+rVV10", "starting_structure": "a calculated one, made by putting other elements into a structure from the Materials Project or the Crystallography Open Database and relaxing it with the learned potential PET-OMat"}, "values": {"has_imaginary_modes": true, "most_imaginary_frequency_cm-1": -10, "most_imaginary_at": "q = (0, 0, 3/2)", "highest_frequency_cm-1": 396, "optical_frequencies_at_gamma_cm-1": [-8, -8, 37, 57, 57, 81, 81, 86, 163, 325, 325, 341, 341, 381, 394], "highest_longitudinal_frequency_at_gamma_cm-1": 395, "frequencies_at_zone_boundary_cm-1": {"q = (0, 0, 3/2)": [-10, -10, 31, 34, 38, 38, 62, 62, 78, 78, 88, 164, 314, 314, 352, 352, 386, 396], "q = (0, 1/2, 1)": [10, 12, 24, 36, 42, 50, 53, 55, 55, 66, 99, 141, 329, 333, 336, 339, 386, 394], "q = (1/2, 0, 1/2)": [13, 22, 28, 40, 50, 51, 51, 57, 58, 66, 100, 142, 324, 334, 336, 343, 385, 394]}, "dispersion_cm-1": {"(ζ, 0, 0)": {"ζ = 0": [-8, 0, 0, 0, 26, 37, 57, 58, 81, 81, 86, 163, 325, 325, 341, 345, 381, 394], "ζ = 3/8*": [-2, 21, 21, 27, 44, 50, 56, 56, 68, 70, 81, 155, 327, 328, 341, 341, 383, 394], "ζ = 3/4*": [9, 17, 31, 33, 41, 44, 57, 58, 71, 72, 100, 146, 319, 325, 344, 348, 386, 394], "ζ = 9/8*": [3, 11, 29, 35, 36, 44, 59, 60, 76, 77, 106, 145, 318, 320, 347, 349, 387, 394], "ζ = 3/2": [10, 12, 24, 36, 42, 50, 53, 55, 55, 66, 99, 141, 329, 333, 336, 339, 386, 394]}, "(ζ, ζ, 0)": {"ζ = 0": [-8, 0, 0, 0, 26, 37, 57, 58, 81, 81, 86, 163, 325, 325, 341, 345, 381, 394], "ζ = 1/6*": [-4, 11, 23, 24, 38, 44, 56, 56, 73, 76, 80, 157, 326, 328, 339, 343, 382, 394], "ζ = 1/4*": [10, 17, 23, 33, 42, 53, 53, 57, 65, 74, 77, 152, 327, 331, 337, 342, 384, 394], "ζ = 1/3*": [17, 19, 24, 34, 45, 49, 50, 58, 63, 66, 87, 147, 328, 334, 335, 340, 385, 394], "ζ = 1/2": [10, 12, 24, 36, 42, 50, 53, 55, 55, 66, 99, 141, 329, 333, 336, 339, 386, 394]}, "(0, 0, ζ)": {"ζ = 0": [-8, -8, 0, 0, 0, 37, 57, 57, 81, 81, 88, 163, 325, 325, 341, 341, 381, 395], "ζ = 3/8*": [4, 4, 13, 13, 34, 37, 57, 57, 80, 80, 97, 153, 324, 324, 343, 343, 383, 395], "ζ = 3/4*": [8, 8, 26, 26, 36, 46, 58, 58, 79, 79, 122, 130, 320, 320, 346, 346, 386, 394], "ζ = 9/8*": [-5, -5, 35, 35, 35, 41, 61, 61, 78, 78, 99, 153, 316, 316, 350, 350, 386, 395], "ζ = 3/2": [-10, -10, 31, 34, 38, 38, 62, 62, 78, 78, 88, 164, 314, 314, 352, 352, 386, 396]}}, "density_of_states": {"bin_width_cm-1": 20, "percent_of_modes": [9, 14, 20, 12, 4, 1, 1, 5, 0, 0, 0, 0, 0, 0, 0, 1, 14, 7, 0, 11], "percent_imaginary": 0.9}, "mean_frequency_cm-1": null, "zero_point_energy_meV_per_atom": null, "vibrational_entropy_J_per_K_mol_atoms": null, "isochoric_heat_capacity_J_per_K_mol_atoms": null}, "ground_state": {"method": "r²SCAN+rVV10", "program": "our DFT code", "energy_above_hull_meV_per_atom": 34, "magnetic_order": "none"}, "notes_on_the_results": {"notes": ["There are imaginary modes at 2 of the 4 wavevectors that were calculated. The lowest calculated mode is 10i cm⁻¹ at q = (0, 0, 3/2). It has 88% of its kinetic energy on Ag and 11% on Au, and moves the atoms mostly perpendicular to c. Ag moves furthest. So the crystal would probably distort at 0 K, unless zero-point motion prevents it. Heat can make such a structure stable, which harmonic phonons can't show.", "The sums over the modes don't count as values, since they need every mode to be real. With every imaginary mode, which is 0.9% of all, taken as a real one of the same size, the sums over the zone give a mean frequency of 154 cm⁻¹, a zero-point energy of 28.7 meV per atom, and at 298 K an entropy of 47.8 and a heat capacity of 23.1 J/(K·mol of atoms). The lowest gap in the spectrum runs from 122 to 130 cm⁻¹.", "The remaining notes are on the crystal's structure and ground state.", "The crystal's relaxation moved far from the starting structure."]}, "run_times": {"this_property": ["Our DFT code, r²SCAN+rVV10 single point, 9 runs (6 atoms, 6×6×6 k-mesh): 10 to 27 s each on 4 vCPUs (AMD EPYC), summing to 3.4 min.", "Our DFT code, r²SCAN+rVV10 single point, 16 runs (12 atoms, 108 k-points): 10 to 18 s each on 16 vCPUs (AMD EPYC), summing to 3.4 min.", "Our DFT code, r²SCAN DFPT permittivity and Born charges with their ground state (6 atoms, 5×5×5 k-mesh, further k-points of its own for the field's response): 45 s on 4 vCPUs (AMD EPYC).", "phonopy, phonon spectrum and thermal properties from given force constants (6 atoms): 2 s on 4 vCPUs (AMD EPYC).", "phonopy, phonon density of states from given force constants (6 atoms): 1 s on 4 vCPUs (AMD EPYC).", "phonopy, phonon dispersion from given force constants (6 atoms): 2 s on 4 vCPUs (AMD EPYC).", "Together these used 71 vCPU-minutes."]}}